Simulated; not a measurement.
{"material": "Nb₃Ga on diamond(001)", "family": "contacts to diamond", "design": {"semiconductor": "diamond", "face": "(001)", "contact": "Nb3Ga", "termination": null}, "name": "Nb₃Ga on diamond(001)", "semiconductor": "diamond", "semiconductor_face": "(001)", "contact": "Nb3Ga", "contact_structure": "relaxed from COD 1522559", "contact_space_group": "Pm-3n", "spin": "none, so any magnetic order is left out", "terminating_element": null, "segregated_element": null, "method": "Periodic cells of alternating semiconductor and contact, each with two interfaces and its own orientation of the contact, which takes the strain. The learned potential PET-MAD chose each cell's endings and arrangement. Our DFT code then relaxed all but the semiconductor's middle in r²SCAN (PAW, 480 eV). A barrier joins r²SCAN's Fermi level to the bulk's HSE06 band edges through the electrostatic potential in that middle, with spin–orbit coupling in the valence edge. It and the interface energy are means of the cell's two interfaces. The interface energy is against the bulk semiconductor and the strained contact, whose strain energy is the learned potential's, at the chemical potentials given, which are in the middle of any range that is left free, and against the pure element for any added atoms. That with no reservoir has each cell at the potentials that favour it least, of those that the two crystals allow. A relaxation has settled once its forces are under 0.12 eV/Å and the next step promises under 0.03 eV, or once they are under 0.35 eV/Å and two steps have gained under 0.03 eV.", "check_against_measurements": {"summary": "This method failed its comparison with measurements on such contacts. Against published hole barriers of 38 contacts on bare or terminated diamond, it was 0.62 eV off (root mean square), and 0.31 eV too high on average. The difference between two contacts or terminations was 0.66 eV off, which ties with the 0.67 eV of predicting none. Compounds and interface energies are unchecked. That comparison came before terminated faces were made to keep their order, and a rerun of most of those cases was no better. The calculated gap is 5.30 eV, against a measured 5.47 (as quoted by Baumann and Nemanich, Journal of Applied Physics 83, 2072, 1998). So these values are this method's, and aren't known to be a real contact's.", "properties": {}}, "notes": ["with one cell, the barrier is that of the arrangement found, and another search could give a different one", "every interface is clean and at 0 K; the search lets the outer 3 to 4 Å of each crystal mix, which for a reactive metal can take up most or all of the contact, as that may be only 11 Å thick", "the search is short and can miss the lowest arrangement, and the barriers have no image lowering or band bending", "the k-mesh is shifted to leave out the zone's centre, so states at a band's very edge aren't sampled; a negative barrier means that the Fermi level lies in the band, and its size is rough", "VASP supplied the band edges' small steps from the k-mesh to the true extrema, and the spin–orbit shift"], "electron_barrier_eV": 3.64, "hole_barrier_eV": 1.65, "hse06_band_gap_eV": 5.3, "interface_energy_J_per_m2": 2.93, "interface_energy_with_no_reservoir_J_per_m2": 2.98, "values_are": "means over the cells", "cells_without_a_result": 0, "barrier_standard_error_eV": 0.14, "barrier_standard_error_is": "from the 0.14 eV by which such a contact's cells usually scatter", "chemical_potentials_against_the_elements_eV": {"C": 0.0, "Nb": -0.16, "Ga": -0.47}, "cells": [{"contact_face": "(100)", "contact_strains_percent": [-2.4, -2.4], "area_angstrom2": 25.4, "formula": "C88Ga5Nb16", "electron_barrier_eV": 3.64, "hole_barrier_eV": 1.65, "interface_energy_J_per_m2": 2.93, "k_mesh": [6, 6, 1], "largest_force_eV_per_angstrom": 0.251, "relaxation_settled": true, "thickest_mixed_layer_angstrom": 0.0, "contact_atoms": 21, "contact_atoms_over_3.6_angstrom_from_the_semiconductors": 13, "structure_from_the_learned_potential": {"lattice_angstrom": [[5.035, 0.0, 0.0], [0.0, 5.035, 0.0], [-1.266, -0.001, 34.008]], "species": ["Nb", "Ga", "Nb", "Nb", "Nb", "C", "C", "C", "C", "C", "C", "C", "C", "C", "C", "C", "C", "C", "C", "C", "C", "C", "C", "C", "C", "C", "C", "C", "C", "C", "C", "C", "C", "C", "C", "C", "C", "C", "C", "C", "C", "C", "C", "C", "C", "C", "C", "C", "C", "C", "C", "C", "C", "C", "C", "C", "C", "C", "C", "C", "C", "C", "C", "C", "C", "C", "C", "C", "C", "C", "C", "C", "C", "C", "C", "C", "C", "C", "C", "C", "C", "C", "C", "C", "C", "C", "C", "C", "C", "C", "C", "C", "C", "Nb", "Nb", "Nb", "Ga", "Nb", "Ga", "Nb", "Nb", "Nb", "Ga", "Nb", "Nb", "Nb", "Ga", "Nb", "Nb"], "cartesian_positions_angstrom": [[1.26, 0.002, -13.46], [3.777, -0.001, -12.351], [2.5, 2.517, -11.966], [0.026, 2.518, -11.964], [1.264, 0.001, -10.835], [2.512, 3.342, -9.759], [2.515, 1.681, -9.758], [5.042, 1.687, -9.756], [5.041, 3.354, -9.762], [3.778, 1.353, -8.95], [3.776, 3.689, -8.95], [1.26, 1.351, -8.894], [1.26, 3.68, -8.897], [3.781, 0.004, -8.119], [1.257, -0.007, -8.053], [3.779, 2.517, -7.939], [1.26, 2.517, -7.909], [2.524, 0.005, -7.171], [5.033, -0.001, -7.164], [2.525, 2.516, -7.066], [5.033, 2.519, -7.073], [2.523, 1.246, -6.224], [2.524, 3.79, -6.235], [5.033, 3.784, -6.23], [5.032, 1.25, -6.227], [1.26, 1.245, -5.342], [1.263, 3.791, -5.346], [3.776, 3.792, -5.345], [3.78, 1.244, -5.331], [1.262, 2.518, -4.464], [3.776, 2.52, -4.457], [1.258, 0.0, -4.449], [3.776, -0.003, -4.443], [2.518, 2.518, -3.561], [2.518, 0.0, -3.561], [0.0, 2.518, -3.561], [0.0, 0.0, -3.561], [2.518, 3.777, -2.67], [2.518, 1.259, -2.67], [0.0, 3.777, -2.67], [0.0, 1.259, -2.67], [3.777, 1.259, -1.78], [3.777, 3.777, -1.78], [1.259, 1.259, -1.78], [1.259, 3.777, -1.78], [3.777, 2.518, -0.89], [3.777, 5.036, -0.89], [1.259, 2.518, -0.89], [1.259, 5.036, -0.89], [0.0, 0.0, 0.0], [0.0, 2.518, 0.0], [2.518, 0.0, 0.0], [2.518, 2.518, 0.0], [0.0, 1.259, 0.89], [0.0, 3.777, 0.89], [2.518, 1.259, 0.89], [2.518, 3.777, 0.89], [1.259, 3.777, 1.78], [1.259, 1.259, 1.78], [3.777, 3.777, 1.78], [3.777, 1.259, 1.78], [1.259, 0.0, 2.67], [1.259, 2.518, 2.67], [3.777, 0.0, 2.67], [3.777, 2.518, 2.67], [2.518, 2.518, 3.561], [2.518, 0.0, 3.561], [5.036, 2.518, 3.561], [5.036, 0.0, 3.561], [2.515, 3.792, 4.442], [2.517, 1.247, 4.447], [5.034, 3.785, 4.45], [5.033, 1.245, 4.452], [1.261, 3.785, 5.342], [3.77, 3.785, 5.341], [3.771, 1.246, 5.341], [1.259, 1.254, 5.332], [3.766, 2.518, 6.184], [1.261, 2.516, 6.18], [3.767, 5.032, 6.282], [1.257, 5.04, 6.271], [5.032, 2.515, 7.018], [2.515, 2.517, 7.057], [5.03, 5.035, 7.176], [2.517, 0.003, 7.236], [5.032, 1.353, 8.009], [5.03, 3.679, 8.008], [2.515, 3.691, 8.058], [2.514, 1.347, 8.064], [1.254, 3.356, 8.867], [3.773, 3.354, 8.867], [1.251, 1.696, 8.87], [3.773, 1.69, 8.871], [5.032, 5.04, 9.949], [3.792, 2.52, 11.078], [1.232, 2.521, 11.078], [2.511, 5.037, 11.466], [5.028, 5.035, 12.575], [5.028, 2.516, 13.806], [2.512, 3.792, 13.963], [2.509, 1.248, 13.962], [5.029, 5.035, 15.187], [2.514, 5.037, 16.562], [1.237, 2.519, 16.562], [3.788, 2.517, 16.565], [5.031, 5.037, 17.943], [5.029, 2.517, 19.31], [2.513, 3.791, 19.16], [2.509, 1.25, 19.165]]}, "structure_relaxed_in_r2scan": {"lattice_angstrom": [[5.035, 0.0, 0.0], [0.0, 5.035, 0.0], [-1.26, -0.002, 33.971]], "species": ["Nb", "Ga", "Nb", "Nb", "Nb", "C", "C", "C", "C", "C", "C", "C", "C", "C", "C", "C", "C", "C", "C", "C", "C", "C", "C", "C", "C", "C", "C", "C", "C", "C", "C", "C", "C", "C", "C", "C", "C", "C", "C", "C", "C", "C", "C", "C", "C", "C", "C", "C", "C", "C", "C", "C", "C", "C", "C", "C", "C", "C", "C", "C", "C", "C", "C", "C", "C", "C", "C", "C", "C", "C", "C", "C", "C", "C", "C", "C", "C", "C", "C", "C", "C", "C", "C", "C", "C", "C", "C", "C", "C", "C", "C", "C", "C", "Nb", "Nb", "Nb", "Ga", "Nb", "Ga", "Nb", "Nb", "Nb", "Ga", "Nb", "Nb", "Nb", "Ga", "Nb", "Nb"], "cartesian_positions_angstrom": [[1.261, -0.0, -13.418], [3.778, 0.001, -12.333], [2.465, 2.518, -12.004], [0.054, 2.518, -12.004], [1.258, 0.001, -10.863], [2.513, 3.333, -9.759], [2.509, 1.706, -9.758], [5.042, 1.705, -9.759], [5.04, 3.333, -9.761], [3.775, 1.356, -8.955], [3.777, 3.686, -8.954], [1.258, 1.364, -8.891], [1.258, 3.672, -8.894], [3.775, 0.002, -8.131], [1.259, -0.0, -8.076], [3.776, 2.521, -7.941], [1.259, 2.52, -7.903], [2.524, 0.002, -7.176], [5.028, 0.001, -7.179], [2.523, 2.516, -7.074], [5.028, 2.515, -7.074], [2.52, 1.247, -6.225], [2.521, 3.788, -6.232], [5.032, 3.788, -6.233], [5.03, 1.245, -6.228], [1.256, 1.245, -5.337], [1.259, 3.789, -5.342], [3.776, 3.789, -5.342], [3.777, 1.245, -5.334], [1.258, 2.518, -4.452], [3.777, 2.519, -4.452], [1.259, -0.002, -4.444], [3.777, -0.003, -4.444], [2.518, 2.518, -3.561], [2.518, 0.0, -3.561], [0.0, 2.518, -3.561], [0.0, 0.0, -3.561], [2.518, 3.777, -2.67], [2.518, 1.259, -2.67], [0.0, 3.777, -2.67], [0.0, 1.259, -2.67], [3.777, 1.259, -1.78], [3.777, 3.777, -1.78], [1.259, 1.259, -1.78], [1.259, 3.777, -1.78], [3.777, 2.518, -0.89], [3.777, 5.036, -0.89], [1.259, 2.518, -0.89], [1.259, 5.036, -0.89], [0.0, 0.0, 0.0], [0.0, 2.518, 0.0], [2.518, 0.0, 0.0], [2.518, 2.518, 0.0], [0.0, 1.259, 0.89], [0.0, 3.777, 0.89], [2.518, 1.259, 0.89], [2.518, 3.777, 0.89], [1.259, 3.777, 1.78], [1.259, 1.259, 1.78], [3.777, 3.777, 1.78], [3.777, 1.259, 1.78], [1.259, 0.0, 2.67], [1.259, 2.518, 2.67], [3.777, 0.0, 2.67], [3.777, 2.518, 2.67], [2.518, 2.518, 3.561], [2.518, 0.0, 3.561], [5.036, 2.518, 3.561], [5.036, 0.0, 3.561], [2.522, 3.789, 4.453], [2.524, 1.247, 4.452], [5.035, 3.793, 4.456], [5.037, 1.242, 4.453], [1.265, 3.788, 5.339], [3.774, 3.794, 5.343], [3.776, 1.245, 5.342], [1.266, 1.246, 5.333], [3.771, 2.52, 6.181], [1.268, 2.514, 6.175], [3.77, 5.037, 6.289], [1.264, 5.038, 6.282], [5.041, 2.517, 7.011], [2.516, 2.514, 7.051], [5.036, 5.035, 7.184], [2.517, -0.002, 7.238], [5.035, 1.362, 8.001], [5.033, 3.672, 7.999], [2.517, 3.681, 8.062], [2.519, 1.349, 8.065], [1.251, 3.33, 8.864], [3.782, 3.329, 8.866], [1.252, 1.703, 8.865], [3.784, 1.701, 8.869], [5.035, 5.034, 9.97], [3.83, 2.516, 11.112], [1.206, 2.517, 11.11], [2.518, 5.034, 11.441], [5.036, 5.034, 12.528], [5.034, 2.516, 13.837], [2.518, 3.796, 13.943], [2.516, 1.237, 13.944], [5.033, 5.034, 15.187], [2.516, 5.034, 16.54], [1.231, 2.518, 16.536], [3.802, 2.515, 16.543], [5.035, 5.033, 17.892], [5.035, 2.516, 19.243], [2.519, 3.796, 19.137], [2.517, 1.236, 19.135]]}}], "run_times": ["structure search with the learned potential PET-MAD, 2 runs (109 to 151 atoms): 832 to 1,140 s each on 16 vCPUs (AMD EPYC).", "r²SCAN relaxation in our DFT code (109 atoms): 191 s on 16 vCPUs (AMD EPYC).", "r²SCAN single point in our DFT code (109 atoms): 232 s on 16 vCPUs (AMD EPYC)."]}